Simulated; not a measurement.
{"formula": "SrPd3Au9", "space_group": "C2/m", "property": "electric field gradients and quadrupole couplings", "method": {"name": "r²SCAN", "program": "our DFT code", "known_error": "These runs use's own PAW data, which differ from the ground state's."}, "notes": ["The gradients are for atoms at rest. Vzz is the tensor's principal value of largest size. A coupling is the size of eQVzz/h, for the isotope's tabulated quadrupole moment Q (Stone, IAEA, INDC(NDS)-0833, 2021). A site's number counts its element's sites in the structure's order.", "Spin–orbit coupling is left out, which can move the gradients at and beside Au. In our tests it moved some heavy elements' by next to nothing, and Bi's in Bi₂Se₃ by over half."], "caution": "Some of these results are doubtful; see the notes after them.", "values": {"sites": {"Sr": {"Vzz_1e21_V_per_m2": 1.82, "asymmetry": 0.49, "isotope": "87Sr", "quadrupole_coupling_size_MHz": 13.5, "highest_NQR_line_MHz": 2.2}, "Pd1": {"Vzz_1e21_V_per_m2": -4.39, "asymmetry": 0.9, "isotope": "105Pd", "quadrupole_coupling_size_MHz": 70.0, "highest_NQR_line_MHz": 18.8}, "Pd2": {"Vzz_1e21_V_per_m2": -5.09, "asymmetry": 0.51, "isotope": "105Pd", "quadrupole_coupling_size_MHz": 81.3, "highest_NQR_line_MHz": 23.3}, "Au1": {"Vzz_1e21_V_per_m2": -20.4, "asymmetry": 0.58, "Vzz_axis": "at 41° to its shortest bond (to Au)", "isotope": "197Au", "quadrupole_coupling_size_MHz": 269, "highest_NQR_line_MHz": 142}, "Au2": {"Vzz_1e21_V_per_m2": -21.0, "asymmetry": 0.2, "Vzz_axis": "at 32° to its shortest bond (to Pd)", "isotope": "197Au", "quadrupole_coupling_size_MHz": 277, "highest_NQR_line_MHz": 140}, "Au3": {"Vzz_1e21_V_per_m2": -12.5, "asymmetry": 0.9, "Vzz_axis": "at 39° to its shortest bond (to Pd)", "isotope": "197Au", "quadrupole_coupling_size_MHz": 166, "highest_NQR_line_MHz": 93.5}}}, "structure": {"cell": {"a": 5.625, "b": 13.145, "c": 7.085, "beta": 112.25}, "sites": [["Sr", "2a", 0, 0, 0], ["Pd", "2c", 0, 0, 0.5], ["Pd", "4e", 0.25, 0.25, 0], ["Au", "2d", 0, 0.5, 0.5], ["Au", "8j", 0.1094, 0.3897, 0.218], ["Au", "8j", 0.1535, 0.1742, 0.3417]], "relaxed_in": "r²SCAN", "starting_structure": "a calculated one from the Alexandria database"}, "ground_state": {"method": "r²SCAN", "program": "our DFT code", "energy_above_hull_meV_per_atom": 26, "magnetic_order": "none"}, "notes_on_the_results": {"notes": ["By Löwdin's projections in our DFT code, Au1's d orbitals hold 9.73 electrons, and dxy + dx²−y² − (dxz + dyz)/2 − dz² is +0.03, with z along the axis of Vzz; Au2's d orbitals hold 9.74 electrons, and dxy + dx²−y² − (dxz + dyz)/2 − dz² is +0.04, with z along the axis of Vzz; Au3's d orbitals hold 9.78 electrons, and dxy + dx²−y² − (dxz + dyz)/2 − dz² is +0.03, with z along the axis of Vzz. These counts move charge from anions to cations, so they compare only between sites with like neighbours, and to about 0.03 electron. A positive imbalance makes Vzz more positive, but uneven p orbitals, which aren't counted, often outweigh it.", "The gradient at Pd1 and Pd2 is what is left of large parts that cancel. In our repeats of gradients over 0.3 × 10²¹ V/m² that passed our other checks, our DFT code's and VASP's sizes differed by over a quarter at 3 of 36 sites of Pd.", "The gradient at Au1, Au2 and Au3 is less sure than the known error says. Those of linear gold(I) were 11 to 38% too small, and those of square-planar gold(III) up to 1.9 mm/s off, most of all where the measured one is near zero.", "At Sr, Pd1 and Pd2, a coarser mesh of k-points may change the gradient by up to a quarter, or by 0.04 × 10²¹ V/m² where it is small.", "Where the asymmetry is near 1, Vzz's sign and axis say little."]}, "run_times": {"this_property": ["Our DFT code, r²SCAN single point with electric field gradients (13 atoms, 864 k-points): 41 s on 16 vCPUs (Intel Xeon).", "Our DFT code, r²SCAN single point with electric field gradients on a coarser k-mesh as a check (13 atoms, 420 k-points): 2.1 min on 4 vCPUs (Intel Xeon).", "Our DFT code, r²SCAN single point (13 atoms, 420 k-points): 38 s on 16 vCPUs (AMD EPYC).", "Together these used 30 vCPU-minutes."]}}